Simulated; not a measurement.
{"formula": "PbTm2S4", "space_group": "Pnma", "property": "Bader charges", "method": {"name": "r²SCAN, with Bader's analysis of the density", "program": "our DFT code", "known_error": "In our tests on ten compounds of lanthanides with 4f in the core, our DFT code's charge on the lanthanide was 0.03 to 0.08 e higher than VASP's, and no other element's differed by more."}, "notes": ["A Bader charge is not an oxidation state: in a salt it's usually smaller, and in an alloy it also counts how the atoms share the space.", "Our own script averages the atoms' charges, and gives any maximum of the density on a bond between two like atoms of a non-metal or metalloid to those atoms.", "The values leave out spin–orbit coupling.", "The remaining notes are on the crystal's structure and ground state.", "Tm is calculated as trivalent, with its 4f electrons held in the core, so their moment and levels are left out. Its PAW file is pslibrary's, regenerated with an added f projector that was set by agreement with VASP.", "Tm's empty 4f level may really lie below the conduction band, and narrow the gap.", "The gap in r²SCAN is usually too narrow, unless a real 4f level lies inside it.", "With spin–orbit coupling a gap in r²SCAN is usually too narrow, so it needn't be nearer the real one than the gap without.", "The ground state's values with spin–orbit coupling are our DFT code's without it, plus the changes that VASP finds in r²SCAN, since our DFT code can't add it with our PAW files that hold 4f electrons in the core."], "caution": "The crystal's structure or ground state is in some doubt; see the notes after the results.", "values": {"mean_charges_e": {"Pb": 1.16, "Tm": 1.99, "S": -1.29}, "mean_basin_volumes_Å3": {"Pb": 23.9, "Tm": 14.4, "S": 28.5}}, "structure": {"cell": {"a": 11.952, "b": 3.919, "c": 14.238}, "sites": [["Pb", "4c", 0.2268, 0.25, 0.1634], ["Tm", "4c", 0.0599, 0.25, 0.3903], ["Tm", "4c", 0.0838, 0.25, 0.8997], ["S", "4c", 0.0882, 0.25, 0.576], ["S", "4c", 0.2948, 0.25, 0.832], ["S", "4c", 0.3742, 0.25, 0.5274], ["S", "4c", 0.4806, 0.25, 0.2871]], "relaxed_in": "r²SCAN", "starting_structure": "a calculated one from the Materials Project"}, "ground_state": {"method": "r²SCAN", "program": "our DFT code", "energy_above_hull_meV_per_atom": 0, "magnetic_order_without_4f_moments": "none"}, "notes_on_the_results": {"notes": ["The remaining notes are on the crystal's structure and ground state.", "The ground state's band edges weren't searched for again with spin–orbit coupling, so its gap with that may be too wide."]}, "run_times": {"this_property": ["Our DFT code, r²SCAN single point with Bader charges (28 atoms, 56 k-points): 33 s on 16 vCPUs (Intel Xeon)."]}}